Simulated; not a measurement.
{"formula": "Os2As3P", "space_group": "Pm", "property": "refractive index and optical absorption", "method": {"name": "r²SCAN by independent particles, moved to HSE06's gap, without excitons, local fields, phonons or spin–orbit coupling", "program": "dft", "known_error": "In our tests on 54 crystals with direct gaps over 1.2 eV, it missed the refractive index measured below the gap by 3% on average, while Abbe numbers were about a quarter too high, and absorption near the edge was often only half the measured."}, "notes": ["If p, d or f levels of Os form a band edge, spin–orbit coupling mixes them, which can brighten a weak or forbidden transition, though not one that parity forbids, and can shrink the spread between polarisations.", "The onsets share the error of HSE06's gap. In our tests on 13 compounds of Ru, Rh or Os without moments, to which it gave under 2.3 eV, HSE06's gap was always wider than the measured one, by 0.35 eV on average.", "Coordinates of k are in the reciprocal axes of the conventional cell.", "The remaining notes are on the crystal's structure and ground state.", "With spin–orbit coupling a gap in r²SCAN is usually too narrow, so it needn't be nearer the real one than the gap without."], "caution": "Some of these results are doubtful; see the notes after them.", "structure": {"cell": {"a": 5.345, "b": 3.015, "c": 6.137, "beta": 90.9}, "sites": [["Os", "1a", 0, 0, 0], ["Os", "1b", 0.4817, 0.5, 0.4852], ["As", "1a", 0.1575, 0, 0.629], ["As", "1a", 0.816, 0, 0.3609], ["As", "1b", 0.6492, 0.5, 0.8677], ["P", "1b", 0.3128, 0.5, 0.129]], "relaxed_in": "r²SCAN", "starting_structure": "a calculated one from the Open Quantum Materials Database"}, "values": {"refractive_index_at_long_wavelengths": 3.95, "electronic_permittivity": 15.6, "refractive_index_at_589_nm": 4.57, "refractive_index_at_589_nm_by_polarisation": {"along b": 4.29, "nearly perpendicular to the ab plane": 4.76, "at 6° from a": 4.75}, "birefringence_at_long_wavelengths": 0.487, "birefringence_at_589_nm": 0.469, "abbe_number": null, "onset_of_direct_absorption_at_1_per_μm_eV": 1.63, "onset_above_band_gap_eV": 0.4, "onset_of_direct_absorption_at_10_per_μm_eV": 1.96, "direct_absorption_at_589_nm_per_μm": 14, "efficiency_of_an_ideal_solar_cell_0.5_μm_thick_by_direct_absorption_percent": 20.6}, "ground_state": {"method": "r²SCAN", "program": "dft", "energy_above_hull_meV_per_atom": 11, "magnetic_order": "none"}, "notes_on_the_results": {"notes": ["Every transition is moved up by 0.53 eV, which makes the least direct gap 1.63 eV, as in HSE06. The band gap in HSE06 is 1.23 eV, and without phonons nothing is absorbed between the two.", "The transition across r²SCAN's least direct gap, at a point near k = (0.05, 0.22, −0.26), is weak: its Kane energy 2|p|²/m is 0.50 eV, as a mean over polarisations. The first transition at that point whose mean Kane energy is 1 eV or more lies 1.98 eV higher.", "Some polarisation reaches 1 per μm at 1.63 eV, and at 1.88 eV all of them do, a spread of 0.25 eV. The first polarisation lies at 3° from c and the last along a, 84° apart.", "Up to 9 eV, the mean ε₂, smoothed by 0.1 eV, has a peak of 29 at 5.0 eV.", "Light of 589 nm lies above the direct gap, so the index there is the real part of a complex one, which we haven't tested and which can change fast with the wavelength. The mean index doesn't rise from 656 nm to 486, where it is 4.67 and 4.32, so it has no Abbe number.", "Sunlight (AM1.5G) offers 38.5 mA/cm² above the band gap of 1.23 eV, of which a film 500 nm thick on a mirror, with no reflection at its front, absorbs 24.3 by direct transitions. With only the radiative loss of a perfect absorber with that gap, a film's efficiency would be 20.6%. With so indirect a gap a real film also absorbs with a phonon's help, as silicon does, and could be far more efficient.", "Spin–orbit coupling, which is left out, narrows the least direct gap by 0.13 eV, and may move the onsets by as much.", "The remaining notes are on the crystal's structure and ground state.", "At its size, the gap in r²SCAN is typically 20 to 40% too narrow, by our tests, and can be under half the real one."]}, "run_times": {"this_property": ["HSE06 single point with band energies (6 atoms, 180 k-points, bands at 11 k-points): 27 s on 16 vCPUs (Intel Xeon).", "r²SCAN single point with independent-particle optics (6 atoms, 320 k-points, 160-point k-mesh for the optics, 72 bands, k·p interpolation between the k-points): 29 s on 4 vCPUs (AMD EPYC).", "r²SCAN single point with independent-particle optics (6 atoms, 320 k-points, 1 k-point for the optics, 19 empty bands): 34 s on 4 vCPUs (Intel Xeon).", "Together these used 11 vCPU-minutes."]}}